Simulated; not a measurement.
{"formula": "Ba2Pt4ZnSb3", "space_group": "P-4m2", "property": "Bader charges", "method": {"name": "r²SCAN, with Bader's analysis of the density", "program": "our DFT code", "known_error": "In our tests on over 100 crystals, our DFT code's and VASP's mean charges of an element differed by 0.01 e in the median, and by about 0.3 e at most, in perchlorates, where our DFT code's match a calculation with all the electrons."}, "notes": ["Sites are numbered by element in the order of the structure's list, and are given only where an element's atoms differ by 0.05 e or more.", "A Bader charge is not an oxidation state: in a salt it's usually smaller, and in an alloy it also counts how the atoms share the space.", "Our own script averages the atoms' charges, and gives any maximum of the density on a bond between two like atoms of a non-metal or metalloid to those atoms.", "Electrons between the atoms, as in an electride, count as an atom's unless the density has a maximum there.", "The values leave out spin–orbit coupling."], "values": {"mean_charges_e": {"Ba": 1.31, "Pt": -1.0, "Zn": 0.42, "Sb": 0.32}, "charges_of_unlike_sites_e": {"Pt1": -0.85, "Pt2": -0.86, "Pt3": -1.15, "Sb1": 0.28, "Sb2": 0.34}, "mean_basin_volumes_Å3": {"Ba": 24.9, "Pt": 25.4, "Zn": 15.2, "Sb": 22.5}}, "structure": {"cell": {"a": 4.724, "c": 10.5}, "sites": [["Ba", "2g", 0, 0.5, 0.2522], ["Pt", "1a", 0, 0, 0], ["Pt", "1b", 0.5, 0.5, 0], ["Pt", "2g", 0, 0.5, 0.6157], ["Zn", "1c", 0.5, 0.5, 0.5], ["Sb", "1d", 0, 0, 0.5], ["Sb", "2g", 0, 0.5, 0.8749]], "relaxed_in": "r²SCAN", "starting_structure": "a calculated one from the Alexandria database"}, "ground_state": {"method": "r²SCAN", "program": "our DFT code", "energy_above_hull_meV_per_atom": 29, "magnetic_order": "none"}, "run_times": {"this_property": ["Our DFT code, r²SCAN single point with Bader charges (10 atoms, 384 k-points): 39 s on 4 vCPUs (AMD EPYC)."]}}